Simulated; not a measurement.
{"formula": "C16H14N2O", "space_group": "P-1", "property": "band gap", "method": {"name": "HSE06, without phonons or spin–orbit coupling, but for the values that name the coupling", "program": "dft", "known_error": ""}, "notes": ["Coordinates of k are in the reciprocal axes of the conventional cell."], "structure": {"cell": {"a": 7.244, "b": 8.988, "c": 10.16, "alpha": 67.01, "beta": 89.2, "gamma": 82.59}, "sites": [["C", "2i", 0.0007, 0.2323, 0.4281], ["C", "2i", 0.0136, 0.7904, 0.1898], ["C", "2i", 0.0626, 0.5878, 0.6567], ["C", "2i", 0.0845, 0.9335, 0.1758], ["C", "2i", 0.1255, 0.6446, 0.2615], ["C", "2i", 0.2, 0.231, 0.4777], ["C", "2i", 0.2611, 0.9269, 0.2315], ["C", "2i", 0.2691, 0.372, 0.3515], ["C", "2i", 0.3039, 0.6362, 0.319], ["C", "2i", 0.3101, 0.3682, 0.1017], ["C", "2i", 0.3616, 0.8459, 0.8002], ["C", "2i", 0.3696, 0.3145, 0.2443], ["C", "2i", 0.3738, 0.7786, 0.3035], ["C", "2i", 0.4148, 0.3151, 0.0082], ["C", "2i", 0.4214, 0.7922, 0.9429], ["C", "2i", 0.465, 0.7925, 0.7075], ["H", "2i", 0.0016, 0.8333, 0.6429], ["H", "2i", 0.0037, 0.0508, 0.1166], ["H", "2i", 0.0925, 0.8172, 0.485], ["H", "2i", 0.1224, 0.2064, 0.855], ["H", "2i", 0.183, 0.4528, 0.063], ["H", "2i", 0.196, 0.2623, 0.5715], ["H", "2i", 0.2353, 0.9312, 0.7607], ["H", "2i", 0.2885, 0.1151, 0.5025], ["H", "2i", 0.314, 0.0392, 0.2165], ["H", "2i", 0.3414, 0.8348, 0.0153], ["H", "2i", 0.3684, 0.3593, 0.8969], ["H", "2i", 0.417, 0.8332, 0.5965], ["H", "2i", 0.4768, 0.5478, 0.616], ["H", "2i", 0.5126, 0.7741, 0.3441], ["O", "2i", 0.2205, 0.5142, 0.6771], ["N", "2i", 0.0945, 0.4832, 0.2938], ["N", "2i", 0.3824, 0.4754, 0.389]], "relaxed_in": "r²SCAN+rVV10", "starting_structure": "a measured one from the Crystallography Open Database"}, "values": {"band_gap_eV": 3.94, "gap_type": "direct", "valence_top_at": "zone-boundary point k = (0.5, 0, −0.5)", "conduction_bottom_at": "zone-boundary point k = (0.5, 0, −0.5)", "least_direct_gap_eV": 3.94, "band_gap_with_spin_orbit_eV": 3.94}, "ground_state": {"method": "r²SCAN+rVV10", "program": "dft", "energy_above_hull_meV_per_atom": 172, "band_gap_eV": 3.14, "magnetic_order": "none"}, "notes_on_the_results": {"notes": ["Spin–orbit coupling doesn't change the gap in r²SCAN on this structure, and so is taken not to change HSE06's."]}, "run_times": {"this_property": ["HSE06 single point with band energies (66 atoms, 12 k-points, bands at 8 k-points): 38 s on 32 vCPUs (Intel Xeon).", "r²SCAN single point, 2 runs (66 atoms): 5 s (24 k-points) and 18 s (72 k-points) on 16 vCPUs.", "r²SCAN single point with band energies, 2 runs (66 atoms, 24 k-points): 12 s (bands at 60 k-points) and 31 s (bands at 79 k-points) on 16 vCPUs.", "r²SCAN+SOC single point with band energies (66 atoms, 24 k-points, with a search for the band edges over many further k-points): 46 s on 16 vCPUs (Intel Xeon).", "Together these used 50 vCPU-minutes.", "Of these, the runs added for a study of the band edges with spin–orbit coupling (methods run: r²SCAN, r²SCAN+SOC) used 30 vCPU-minutes.", "A calculation may also rest on runs that weren't added for it."]}}